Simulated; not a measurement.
{"formula": "GeO2", "space_group": "Ima2", "property": "spin–orbit splittings at the band edges", "method": {"name": "r²SCAN with spin–orbit coupling", "program": "dft", "known_error": "In our tests on 11 semiconductors with no atom heavier than tellurium, r²SCAN's split-off energies were typically 5% under the measured ones (in Carrier and Wei, arXiv:cond-mat/0403409), while its gaps are usually too narrow, and its spin splittings have had only one test against measurement (Sakano et al., arXiv:1205.3005)."}, "notes": ["The bands, and so the gap, were made self-consistent with spin–orbit coupling, with no atom moved.", "Coordinates of k are in the reciprocal axes of the conventional cell.", "The remaining notes are on the crystal's structure and ground state.", "The gap in r²SCAN is typically 20 to 30% too narrow, by our tests."], "values": {"r²SCAN_gap_without_the_coupling_eV": 4.44, "r²SCAN_gap_with_the_coupling_eV": 4.44, "valence_top_at": "zone-boundary point k = (0, 0.5, 0.5)", "conduction_bottom_at": "Γ", "valence_spin_splitting_meV": 0, "valence_spin_splitting_coefficient_α_eV_Å": "under 0.05", "conduction_spin_splitting_meV": 0, "conduction_spin_splitting_coefficient_α_eV_Å": "under 0.05"}, "measured": ["Measured on GeO2 (rutile, P42/mnm): band gap 4.6 eV (single crystal, spectroscopic ellipsometry).", "Measured on GeO2 (rutile, P42/mnm): band gap 4.68 eV.", "Measured on GeO2 (amorphous): optical gap 5.6 eV (absorption edge, fused glass)."], "structure": {"cell": {"a": 10.893, "b": 8.327, "c": 5.086}, "sites": [["Ge", "8c", 0.105, 0.139, 0], ["O", "4a", 0, 0, 0.1136], ["O", "4b", 0.25, 0.0585, 0.0655], ["O", "8c", 0.0853, 0.1785, 0.6659]], "relaxed_in": "r²SCAN", "starting_structure": "a calculated one from the Alexandria database"}, "ground_state": {"method": "r²SCAN", "program": "dft", "energy_above_hull_meV_per_atom": 96, "magnetic_order": "none"}, "notes_on_the_results": {"notes": ["Without the coupling, neither edge is a threefold level that lies clear of the other bands, so no split-off energy is given.", "Spins at the valence edge: the band's two branches lie within 1 meV of each other. Near the zone-boundary point k = (0, 0.5, 0.5) they have no splitting that is linear in k, or one with a coefficient under 0.05 eV Å. The fit gives about 0.010, which is too small to be resolved here.", "Spins at the conduction edge: the band's two branches lie within 1 meV of each other. Near Γ they have no splitting that is linear in k, or one with a coefficient under 0.05 eV Å.", "The remaining notes are on the crystal's structure and ground state.", "The crystal lies 96 meV per atom above another structure of this formula, one from the Materials Project in space group P4_2/mnm."]}, "run_times": {"this_property": ["r²SCAN+SOC single point with band energies (12 atoms, 45 k-points, with a search for the band edges over many further k-points): 26 s on 16 vCPUs (AMD EPYC)."]}}